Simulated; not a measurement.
{"formula": "NaCaVF6", "space_group": "P4_2nm", "property": "core-level shift in X-ray photoemission", "of": {"line": "Na 1s", "reference": "sodium, in space group 229"}, "method": {"name": "r²SCAN without a U or spin–orbit coupling, with a core electron taken out of one atom in a supercell of 72 atoms, and the valence electrons relaxed (ΔSCF). Our own script subtracts the reference crystal's result", "program": "VASP 6.6.1, with our DFT code and pydefect 0.10.1 for a charged supercell's images", "known_error": "Our only tests on magnets were ten lines of Fe, Co, Ni, NiO, Co₃Sn₂S₂, CuBi₂O₄ and VN (to which r²SCAN gives moments), of which divalent Cu's lay 1.5 eV below the measured one, and the others from 0.7 below to 0.4 above, while in ionic oxides without moments most lines were about 1 eV too high."}, "notes": ["The hole leaves the supercell charged. The screening part includes a correction of +0.92 eV for its periodic images, with the electrons' permittivity of 2.2 to 2.3 that our DFT code gives in PBEsol+U.", "Counted from the valence band's top, as the known error's measurements of such crystals are too, a shift tells as much of that top as of the atom's charge. Counted from the Fermi level, as most spectra are, the line would lie higher by up to that top's real distance from the conduction band. The top is r²SCAN's, whose error differs between kinds of state, so a small shift between two crystals with unlike tops may be the functional's.", "A positive shift is a higher binding energy than the reference's. The initial-state part is from the level's depth in the ground state, and the screening part is positive where the hole is screened less well than in the reference. Satellites, vibrations and surfaces are left out.", "The level's depth is from the crystal's own cell, and the screening part from two runs of the supercell with the same settings, with the hole and without. There the hole's atom is a species of its own, and the others may have softer PAW files.", "The reference was calculated at its measured structure.", "The remaining notes are on the crystal's structure and ground state.", "In our tests on five chlorides and bromides, the gap in r²SCAN with a U was up to 1.5 eV too narrow. We have tested no fluoride, whose gap may be several eV too narrow.", "r²SCAN+U can choose the wrong magnetic order, or give one to a crystal that really has none."], "caution": "The crystal's structure or ground state is in some doubt; see the notes after the results.", "values": {"binding_energy_from_the_valence_band_top_eV": 1071.79, "binding_energy_shift_eV": -0.01, "initial_state_part_eV": -3.15, "screening_part_eV": 3.14, "counted_from": "the valence band's top", "reference_counted_from": "the Fermi level"}, "structure": {"cell": {"a": 4.98, "c": 10.007}, "sites": [["Na", "2a", 0, 0, 0], ["Ca", "2a", 0, 0, 0.3326], ["V", "2a", 0, 0, 0.6666], ["F", "4c", 0.1838, 0.1838, 0.5194], ["F", "4c", 0.1857, 0.1857, 0.8124], ["F", "4c", 0.2253, 0.2253, 0.1691]], "relaxed_in": "r²SCAN+U (U = 1 eV on V)", "starting_structure": "a calculated one from the Alexandria database"}, "ground_state": {"method": "r²SCAN+U", "program": "our DFT code", "energy_above_hull_meV_per_atom": 21, "magnetic_order": "ferromagnetic", "kind_of_order_is_decided_in_this_method": false}, "notes_on_the_results": {"notes": ["The spins were started in the crystal's ferromagnetic order, but without its U. The reference, sodium, is calculated with no moments allowed, so any shift includes what the moments themselves do.", "The remaining notes are on the crystal's structure and ground state.", "The magnetic order is undecided, since the lowest states are too close to rank with confidence."]}, "run_times": {"this_property": ["Our DFT code, PBEsol+U DFPT permittivity and Born charges with their ground state (18 atoms, 128 k-points, 128-point k-mesh for the field's response in a reduced basis, spin-polarised): 2.5 min on 16 vCPUs (AMD EPYC).", "pydefect, image-charge correction: 2 s on 4 vCPUs (Intel Xeon).", "Its runs, timed or not, include those on its reference."]}}